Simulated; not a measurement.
{"formula": "FrSbBrF3", "space_group": "P-1", "property": "lattice thermal conductivity", "of": {"temperature_K": 300}, "method": {"name": "the phonons' Boltzmann equation with three-phonon, four-phonon and isotope scattering, and wave-like tunnelling between branches, on forces from r²SCAN", "program": "The DFT code, phono3py 4.13 and FourPhonon 1.3, with our own scripts for the force constants", "known_error": "In our tests near 300 K, some in PBEsol, crystals that were too anharmonic for this method or had imaginary modes came out at 0.3 to 4 times the measured value."}, "notes": ["The crystal is taken as perfectly ordered, and any mixing of its elements on one kind of site, as in a solid solution, would usually lower the conductivity, and greatly if their masses differ widely.", "Fr is taken as one isotope, and the defects that radioactive decay leaves in a real crystal, which lower its conductivity, are left out.", "Wavevectors q are in the reciprocal axes of the conventional cell.", "The vibrations are calculated without spin–orbit coupling, which can shift them with such heavy atoms.", "The remaining notes are on the crystal's structure and ground state.", "Nearly all the compounds of Fr from which the hull is built are copies of like elements' compounds, so a missing competing phase is likelier than usual.", "The gap of a halide in r²SCAN is typically 25 to 35% too narrow, by our tests."], "caution": "Some of these results are doubtful; see the notes after them.", "structure": {"cell": {"a": 4.645, "b": 8.194, "c": 9.372, "alpha": 111.96, "beta": 98.64, "gamma": 102.94}, "sites": [["Fr", "2i", 0.0071, 0.1759, 0.3442], ["Sb", "2i", 0.3238, 0.6422, 0.2013], ["Br", "2i", 0.4477, 0.2676, 0.0595], ["F", "2i", 0.2332, 0.2872, 0.7176], ["F", "2i", 0.311, 0.6097, 0.3994], ["F", "2i", 0.3868, 0.9077, 0.3198]], "relaxed_in": "r²SCAN", "starting_structure": "a guess, made by putting other elements into another crystal's structure, with its cell estimated from like compounds, by learned potentials and a fit to DFT's volumes"}, "values": {"conductivity_W_per_m_K": null}, "ground_state": {"method": "r²SCAN", "program": "dft", "energy_above_hull_meV_per_atom": 0, "magnetic_order": "none"}, "notes_on_the_results": {"notes": ["The conductivity isn't settled, since at 300 K the calculated widths of its phonons are on average 9.6% of their frequencies, and we trust this perturbation theory only up to 8%. The fitted force constants give no imaginary phonon.", "The solution itself came to 0.35 W/(m K), as a mean over directions. That and the figures below may be far off, and count as no values. In our tests, crystals that were too anharmonic mostly came out at 0.4 to 0.9 times their measured conductivities, but CuI at 4 times. The force constants were fitted to the forces in 142 randomly displaced supercells, with Born charges found by perturbation theory with r²SCAN.", "By direction, the solution came to 0.35 W/(m K) along a, 0.37 along b and 0.36 along c, and its principal values are 0.30, 0.34 and 0.42. The lowest lies 24° from the normal to b and c.", "The heat capacity is 1.45 MJ/(m³ K). In displacements as large as classical thermal motion's, the cubic forces are 23% of the harmonic ones. The strongest bonds set that figure, which says little of a loosely held atom. Over all the modes, most of which carry little heat, the phonons' widths are on average 9.6% of their frequencies. Four-phonon collisions make 22% of the scattering of those that carry the heat.", "Half of the heat is carried by phonons below 21 cm⁻¹, and nine tenths below 136, in a spectrum that reaches 558 and whose widest gap runs from 281 to 468. Half is carried by free paths of over 4.4 nm, in modes that hold 1.4% of the heat capacity. Half is carried by phonons that are faster than 1.1 km/s, and half by those that live longer than 3.9 ps. These medians follow whichever modes still carry the heat, so more scattering can raise them.", "By frequency, in steps of 50 cm⁻¹ from zero, the shares of the heat are 78, 8, 6, 0, 2, 1, 0, 0, 0 and 2%, with 3% above 500. By branch, counted from the lowest at each wavevector, the first 6 carry 22, 23, 22, 3, 2 and 2%, and the other 30 together 26%.", "These are the 8 modes with the largest shares of the heat on this mesh of 637 wavevectors, each with its number of equivalent wavevectors, its frequency, speed and lifetime, and their joint share: branch 3 at q = (0, 0, 1/7), ×2, 14 cm⁻¹, 2.4 km/s, 12 ps, 2.2%; branch 3 at q = (0, 1/7, −1/7), ×2, 14 cm⁻¹, 2.1 km/s, 14 ps, 2.1%; branch 3 at q = (1/13, 0, 0), ×2, 11 cm⁻¹, 1.9 km/s, 16 ps, 1.9%; branch 3 at q = (0, 1/7, 0), ×2, 14 cm⁻¹, 2.1 km/s, 10 ps, 1.6%; branch 3 at q = (1/13, 0, −1/7), ×2, 15 cm⁻¹, 2.0 km/s, 9.8 ps, 1.3%; branch 2 at q = (1/13, 0, 0), ×2, 7 cm⁻¹, 1.3 km/s, 22 ps, 1.3%; branch 3 at q = (1/13, −1/7, 0), ×2, 16 cm⁻¹, 2.1 km/s, 7.8 ps, 1.3%; branch 1 at q = (0, 0, 1/7), ×2, 5 cm⁻¹, 1.2 km/s, 27 ps, 1.2%. The modes nearest Γ also stand for the longer waves that the mesh misses, so their shares, and those of the lowest frequencies, depend on the mesh. The four-phonon rates are sampled at random, so the lifetime and share of a mode that is scattered mostly that way can be far off.", "It would be 23% higher without four-phonon scattering, the same with one isotope of each element, and the same by relaxation times. Tunnelling between modes gives 38% of it, or 0.14 W/(m K), which is left out of the shares of the heat above. Our own correction for the longest sound waves, which phono3py's mesh samples poorly, gives 8% of the conductivity. In grains of 100 nm, whose walls scatter every phonon, it is 0.33 W/(m K), or 94% as much. That includes 0.14 W/(m K) of tunnelling, which was calculated again with the walls' scattering added to the modes' widths. Of the heat in those grains, tunnelling aside, half is carried below 23 cm⁻¹ and nine tenths below 144, and the lowest three branches carry 64%. With tunnelling, the conductivity within such a grain is 0.33 W/(m K) along a, 0.35 along b and 0.33 along c. Tunnelling isn't calculated again for the mean values without four-phonon scattering and with one isotope of each element, but is held at 0.14 W/(m K).", "By the fitted force constants, the lowest optical mode at Γ is 28 cm⁻¹, moving the atoms mostly along b, with 58% of its kinetic energy on Fr, 25% on Sb and 10% on F; and the lowest mode of the waves that double the cell, at q = (0, 0, 1/2), is 16 cm⁻¹, with 49% of its kinetic energy on Fr, 24% on Sb, 14% on Br and 13% on F. Under 40 cm⁻¹ the fit can be off by tens of cm⁻¹, and can hide a weak instability. A mode can be low because its atoms are heavy, so these shares needn't show which atom is held most loosely.", "At 300 K its phonons are strongly damped. Heat then also shifts their frequencies, which is left out, and can change the value by a third or more.", "A separate calculation of its harmonic spectrum, by frozen waves, found no imaginary mode at its own wavevectors."]}, "run_times": {"this_property": ["Drawing of randomly displaced supercells: 2 s on 4 vCPUs (Intel Xeon).", "r²SCAN single point, 62 runs: from 16 s to 75 s (both of those: 60 atoms, 4 k-points) on 16 vCPUs, summing to 40 min.", "r²SCAN single point, 84 runs: from 59 s (36 atoms, 4 k-points) to 3.3 min (60 atoms, 2 k-points) on 4 vCPUs (Intel Xeon), summing to 2.6 h.", "r²SCAN DFPT permittivity and Born charges with their ground state (12 atoms, 40 k-points, 160-point k-mesh for the field's response in a reduced basis): 4.7 min on 16 vCPUs (Intel Xeon).", "phono3py and FourPhonon, phonon Boltzmann transport with three-phonon scattering and randomly sampled four-phonon processes, after a fit of force constants to given forces (12 atoms, 637 three-phonon q-points): 7.3 min on 16 vCPUs (AMD EPYC).", "Together these used 24 vCPU-hours."]}}